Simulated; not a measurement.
{"formula": "Nb2CSe2", "space_group": "R-3m", "property": "one free layer's structure and bands, and the energy to peel it off the crystal", "method": {"name": "r²SCAN+rVV10", "program": "dft", "known_error": "In our tests its exfoliation energies lay within the wide scatter of measurements for three crystals and 35% under the one measurement for a fourth, and of gapless layers only graphene has been compared, whose work function it put 0.3 eV too low."}, "notes": ["The layer's values leave out spin–orbit coupling.", "The shortest contact between the crystal's layers is Se–Se.", "The layer was relaxed with about 14 Å of vacuum between its images, keeping its symmetry, and wasn't tested for distortions or unstable vibrations. Its cell is converged to about 0.3% by its stress, with any steps made between relaxations in fixed cells.", "The space group and the ground state are the bulk crystal's, as are the sizes of the errors in the later notes, though their warnings about the method hold for the layer too."], "caution": "Some of these results are doubtful; see the notes after them.", "values": {"exfoliation_energy_meV_per_Å2": 23.6, "exfoliation_energy_meV_per_atom": 45, "exfoliation_energy_from_a_better_stacking_meV_per_Å2": 25.6, "layer_band_gap_eV": 0.0, "layer_states_at_fermi_level_per_eV_per_atom": 0.18, "layer_work_function_eV": 5.27, "layer_magnetic_order": "none", "layer_thickness_between_outermost_nuclei_Å": 5.89, "layer_strain_when_freed_percent": 0.0, "layer_spacing_in_the_crystal_Å": 9.12, "shortest_contact_between_layers_Å": 3.76}, "structure": {"free_layer": {"layer_group_in_its_standard_setting": "p-3m1", "cell": {"a": 3.326, "b": 3.326, "gamma": 120.0}, "columns": ["element", "x", "y", "height_Å"], "atoms": [["Nb", 0.6667, 0.3333, -1.16], ["Nb", 0.3333, 0.6667, 1.16], ["C", 0.0, 0.0, 0.0], ["Se", 0.3333, 0.6667, -2.947], ["Se", 0.6667, 0.3333, 2.947]], "relaxed_in": "r²SCAN+rVV10"}, "bulk_crystal": {"cell": {"a": 3.326, "c": 27.357}, "sites": [["Nb", "6c", 0, 0, 0.3757], ["C", "3a", 0, 0, 0], ["Se", "6c", 0, 0, 0.2257]], "relaxed_in": "r²SCAN+rVV10", "starting_structure": "a calculated one from the Alexandria database"}}, "ground_state": {"method": "r²SCAN+rVV10", "program": "dft", "energy_above_hull_meV_per_atom": 12, "magnetic_order": "none"}, "notes_on_the_results": {"notes": ["By an estimate from runs of rigid layers, the crystal would gain 2.0 meV/Å² by sliding its layers to another stacking.", "The remaining notes are on the crystal's structure and ground state.", "The crystal's relaxation moved far from the starting structure.", "The crystal's relaxation began in space group C2/m with 5 atoms in the primitive cell, and ended within 0.03 Å of the higher symmetry of space group R-3m.", "The crystal lies 12 meV per atom above another structure of this formula, one from our own calculations in space group P3m1."]}, "run_times": {"this_property": ["r²SCAN+rVV10 single point, 7 runs (5 atoms): from 9 s (289 k-points, spin-polarised, cell with vacuum) to 17 s (2,312 k-points) on 16 vCPUs (AMD EPYC), summing to 94 s.", "r²SCAN+rVV10 single point, 2 runs (5 atoms, 289 k-points, cell with vacuum): 8 to 13 s each on 4 vCPUs (AMD EPYC).", "r²SCAN+rVV10 relaxation in a fixed cell, 2 runs (5 atoms, 289 k-points, cell with vacuum, 4 steps): 4 to 7 s each on 16 vCPUs (AMD EPYC).", "r²SCAN+rVV10 single point with band energies (5 atoms, 289 k-points, bands at 172 k-points, cell with vacuum): 8 s on 16 vCPUs (AMD EPYC).", "Together these used 32 vCPU-minutes."]}}